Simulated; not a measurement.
{"formula": "Rb3MnNp2Te6", "space_group": "C2/m", "property": "Bader charges", "method": {"name": "r²SCAN+rVV10, with Bader's analysis of the density", "program": "our DFT code", "known_error": "In our tests on over 100 crystals, our DFT code's and VASP's mean charges of an element differed by 0.01 e in the median, and by about 0.3 e at most, in perchlorates, where our DFT code's match a calculation with all the electrons."}, "notes": ["A Bader charge is not an oxidation state: in a salt it's usually smaller, and in an alloy it also counts how the atoms share the space.", "Our own script averages the atoms' charges, and gives any maximum of the density on a bond between two like atoms of a non-metal or metalloid to those atoms.", "Electrons between the atoms, as in an electride, count as an atom's unless the density has a maximum there.", "The values leave out spin–orbit coupling.", "The remaining notes are on the crystal's structure and ground state.", "A partly filled 5f shell has several states in r²SCAN, and a calculation can end in one that is up to 0.1 eV per atom above the lowest, with another gap and another ranking of the magnetic orders. In our tests, r²SCAN's volumes for metals with moments on uranium, plutonium or americium ran from 6% too small to 15% too large.", "The ground state's moments on neptunium are the spins alone, without the orbital moments that spin–orbit coupling brings. The real moments on neptunium, and their order, may be quite different, and in many such metals they vanish.", "r²SCAN+rVV10 can give a metal moments that are too large, or that the real one lacks, and can choose the wrong order."], "caution": "The crystal's structure or ground state is in some doubt; see the notes after the results.", "structure": {"cell": {"a": 7.767, "b": 13.463, "c": 8.796, "beta": 107.2}, "sites": [["Rb", "2a", 0, 0, 0], ["Rb", "4g", 0, 0.3296, 0], ["Mn", "2d", 0, 0.5, 0.5], ["Np", "4h", 0, 0.1661, 0.5], ["Te", "4i", 0.2453, 0, 0.6992], ["Te", "8j", 0.2257, 0.3397, 0.6967]], "relaxed_in": "r²SCAN+rVV10", "starting_structure": "a calculated one from the Alexandria database"}, "values": {"mean_charges_e": {"Rb": 0.77, "Mn": 1.06, "Np": 1.69, "Te": -1.13}, "mean_basin_volumes_Å3": {"Rb": 29.9, "Mn": 15.1, "Np": 23.5, "Te": 47.9}}, "ground_state": {"method": "r²SCAN+rVV10", "program": "our DFT code", "energy_above_hull_meV_per_atom": 59, "magnetic_order": "ferromagnetic", "kind_of_order_is_decided_in_this_method": false}, "notes_on_the_results": {"notes": ["The remaining notes are on the crystal's structure and ground state.", "The magnetic order is undecided, since the lowest states are too close to rank with confidence.", "The ground state's Fermi level lies about 0.5 eV below a gap of about 0.8 eV, with 1 hole between them for every 12 atoms. DFT can miss strong correlation in the 5f bands of neptunium, so the real states at the Fermi level may be quite different."]}, "run_times": {"this_property": ["Our DFT code, r²SCAN+rVV10 single point with Bader charges (12 atoms, 240 k-points, spin-polarised): 3.6 min on 16 vCPUs (Intel Xeon)."]}}